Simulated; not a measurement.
{"formula": "SrLaCuGaO5", "space_group": "Cm", "property": "relaxed structure and formation energy", "method": {"name": "r²SCAN+U (U = 3 eV on Cu)", "program": "dft", "known_error": "On oxides, oxysalts and halides of mono- and divalent Cu in our tests, each left out of the fit of its elements' energies, it missed measured formation enthalpies by 0.02 eV per atom on average. Its competing phases and elements may have used one too. Put on one zero, their energies agreed within 0.13 meV per atom in nine of ten, but about one magnetic run in fifty ended in another state."}, "notes": ["A learned potential took the relaxation's first steps, and DFT finished it. No distortion of lower symmetry was looked for, except any that an order of spins or orbitals brings, so the crystal may be unstable against one.", "The hull is built from a list of measured and predicted phases of these elements, in the same method. Most of those were relaxed by a learned potential and then loosely by DFT, which in a few left the potential's cell as it was.", "The energies of the metals with a U, and of O₂, F₂ and Cl₂, each have a shift that is fitted to measured formation enthalpies.", "A label such as Ga1 counts that element's sites, in the structure's order.", "The relaxed crystal is itself among the listed phases, one from the Materials Project.", "In our tests on ten oxides and oxychlorides of divalent Cu, the gap in r²SCAN with a U missed measured ones by 0.4 eV on average, and was from 1.0 too narrow to 0.4 too wide.", "r²SCAN+U can choose the wrong magnetic order, or give one to a crystal that really has none."], "caution": "Some of these results are doubtful; see the notes after them.", "values": {"formation_energy_eV_per_atom": -2.579, "energy_above_hull_meV_per_atom": 9, "band_gap_eV": 1.45, "gap_is_direct": false, "least_direct_gap_eV": 2.03, "density_g_per_cm3": 5.97, "volume_Å3_per_atom": 13.58, "magnetic_order": "antiferromagnetic", "kind_of_order_is_decided_in_this_method": true, "net_moment_μB_per_formula_unit": 0.0, "dimensions_of_bonding": 3, "is_polar": true, "nearest_neighbours_Å": {"Ga–O": 1.82, "Cu–O": 1.93, "La–O": 2.41, "Sr–O": 2.5}, "neighbours": {"Sr": "9 O at 2.50 to 3.20 Å [1 more O at 3.78 Å]", "La": "8 O (7 at 2.41 to 2.63 and 1 at 2.99 Å) [1 more O at 3.39 Å]", "Cu": "6 O (4 at 1.93 to 1.94 and 2 at 2.49 to 2.53 Å)", "Ga1 and Ga2": "4 O at 1.82 to 1.93 Å [GaO₄ tetrahedron, angles 104 to 130°]", "O1": "2 Ga at 1.88 Å (125° apart) and 2 Sr at 2.50 Å", "O2": "2 Ga at 1.91 and 1.93 Å (124° apart) and 2 La at 2.63 Å", "O3": "1 Ga at 1.82 Å, 1 Cu at 2.49 Å, 2 Sr at 2.53 and 3.20 Å and 2 La at 2.58 and 2.99 Å", "O4 and O5": "2 Cu at 1.93 to 1.94 Å (173 to 175° apart), 2 La at 2.55 to 2.60 Å and 2 Sr at 2.63 to 2.66 Å", "O6": "1 Ga at 1.82 Å, 1 La at 2.41 Å, 1 Cu at 2.53 Å and 2 Sr at 2.63 and 2.93 Å"}, "shortest_distances_of_other_pairs_Å": {"La–Cu": 3.16, "Sr–Cu": 3.22, "Ga–Ga": 3.33, "Sr–Ga": 3.37, "Sr–La": 3.51, "La–Ga": 3.52, "Cu–Cu": 3.85}, "lowest_mixture_of_other_formulas": [{"formula": "Sr2LaCu2GaO7", "space_group": "Ima2", "share_of_atoms": 0.642, "formation_energy_eV_per_atom": -2.406, "structure_is_from": "the Materials Project"}, {"formula": "La4Ga2O9", "space_group": "P2_1/c", "share_of_atoms": 0.185, "formation_energy_eV_per_atom": -3.309, "structure_is_from": "the Materials Project"}, {"formula": "SrLaGa3O7", "space_group": "Cmm2", "share_of_atoms": 0.148, "formation_energy_eV_per_atom": -2.77, "structure_is_by_analogy": true}, {"formula": "CuO", "space_group": "C2/c", "share_of_atoms": 0.025, "formation_energy_eV_per_atom": -0.813, "structure_is_from": "the Materials Project"}], "energy_above_that_mixture_meV_per_atom": 9}, "structure": {"cell": {"a": 7.701, "b": 16.458, "c": 5.346, "beta": 133.8}, "sites": [["Sr", "4b", 0, 0.14, 0], ["La", "4b", 0.0351, 0.3531, 0.0371], ["Cu", "4b", 0.0188, 0.2498, 0.5179], ["Ga", "2a", 0.0753, 0, 0.6149], ["Ga", "2a", 0.4418, 0, 0.4736], ["O", "2a", 0.1347, 0, 0.0204], ["O", "2a", 0.3875, 0, 0.7757], ["O", "4b", 0.0619, 0.3998, 0.5237], ["O", "4b", 0.2661, 0.2449, 0.0166], ["O", "4b", 0.2705, 0.2433, 0.5211], ["O", "4b", 0.4429, 0.4015, 0.4142]], "relaxed_in": "r²SCAN+U (U = 3 eV on Cu)", "before_relaxation": {"source": "a calculated one from the Alexandria database", "space_group": "Cm", "cell": {"a": 7.763, "b": 16.607, "c": 5.376, "beta": 133.59}, "sites": [["Sr", "4b", 0, 0.1394, 0], ["La", "4b", 0.0407, 0.3529, 0.0452], ["Cu", "4b", 0.0207, 0.2499, 0.5203], ["Ga", "2a", 0.0758, 0, 0.61], ["Ga", "2a", 0.4441, 0, 0.4693], ["O", "2a", 0.1346, 0, 0.0171], ["O", "2a", 0.3893, 0, 0.7732], ["O", "4b", 0.0666, 0.4004, 0.5159], ["O", "4b", 0.2676, 0.2448, 0.0188], ["O", "4b", 0.2729, 0.2427, 0.5242], ["O", "4b", 0.4372, 0.4024, 0.4019]]}}, "notes_on_the_results": {"notes": ["The formation energy is relative to fcc Sr (ferromagnetic in r²SCAN, unlike the real metal; the moments lower it by about 8 meV per atom), double hcp La, Cu's fitted energy, α-Ga and O₂'s fitted energy.", "Another structure of this formula, one from the Materials Project in space group Cc, lies 6 meV per atom below the crystal. That structure has a formation energy of −2.585 eV per atom and 13.7 Å³ per atom, and is listed with 18 atoms in its primitive cell. On its own mesh of k-points, that structure's gap is 1.5 eV in r²SCAN+U (a full calculation may find another magnetic order, and a gap that differs by about 1 eV).", "Occupations of the d shells' natural orbitals, out of 1 for each spin, with U = 3 eV on Cu: Cu, majority 1.00 × 3, 0.98, 0.97 and minority 1.00 × 2, 0.99, 0.98, 0.42.", "The electrons with a U may settle in several states, and this is the lowest that a search found in this cell.", "The band gap is indirect, from the zone-boundary point k = (0.5, 0.5, 0) to the zone-boundary point k = (1, 0, −0.5). The least direct gap lies at the zone-boundary point k = (0, 0, 0.5). Here k is in the reciprocal axes of the conventional cell."]}, "run_times": {"relaxation_and_ground_state": ["The learned potential PET-MAD, first guess at the structure, which DFT may not use (18 atoms): 16 s on 4 vCPUs (AMD EPYC).", "r²SCAN+U single point, 5 runs (18 atoms): from 25 s (24 k-points, spin-polarised, light settings) to 48 s (36 k-points, spin-polarised) on 4 vCPUs (AMD EPYC), summing to 3.0 min.", "r²SCAN+U single point, 18 runs (spin-polarised): from 19 s to 2.3 min (both of those: 18 atoms, 120 k-points, light settings) on 16 vCPUs (AMD EPYC), summing to 13 min.", "r²SCAN+U search for the lowest filling of the orbitals, 2 runs (18 atoms, 9 k-points, spin-polarised, light settings): 21 s to 1.7 min each on 4 vCPUs (AMD EPYC).", "r²SCAN+U relaxation, 3 runs (18 atoms, spin-polarised): from 66 s (147 k-points, 6 steps) to 1.9 min (360 k-points, 5 steps) on 16 vCPUs (AMD EPYC), summing to 4.2 min.", "r²SCAN+U single point with band energies, 3 runs (18 atoms, 147 k-points, spin-polarised): from 39 s (bands at 15 k-points) to 85 s (bands at 155 k-points) on 16 vCPUs (AMD EPYC), summing to 2.8 min.", "Together these used 5.8 vCPU-hours."]}}